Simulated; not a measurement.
{"formula": "Ba3Ag2Ge4", "space_group": "C2/m", "property": "magnetic ground state among collinear orders", "method": {"name": "r²SCAN", "program": "dft", "known_error": "On metals with no moment on V to Ni or in an f shell in our tests, it told rightly whether a magnet has a net moment or is an antiferromagnet in 4 of 7, gave moments to 7 of 18 that have no magnetic order, and made weak magnets' moments several times too large. Its competing phases and elements may have used any of our builds. Put on one zero, their energies agreed within 0.13 meV per atom in nine of ten, but about one magnetic run in fifty ended in another state."}, "notes": ["The moments are spins alone, and a site's is that within a sphere whose radius is about 0.4 of its atom's shortest bond.", "A label such as Ge1 counts that element's sites, in the structure's order.", "The polarisation is averaged over about 0.1 eV."], "caution": "Some of these results are doubtful; see the notes after them.", "values": {"magnetic_order": "ferromagnetic", "kind_of_order_is_decided_in_this_method": false, "net_moment_μB_per_formula_unit": 0.4, "magnetisation_T": 0.018, "site_moments_μB": {"Ge1": 0.03}, "spin_polarisation_at_fermi_level_percent": 4}, "structure": {"cell": {"a": 12.589, "b": 4.453, "c": 9.232, "beta": 96.32}, "sites": [["Ba", "2a", 0, 0, 0], ["Ba", "4i", 0.3326, 0, 0.3317], ["Ag", "4i", 0.3913, 0, 0.7196], ["Ge", "4i", 0.0517, 0, 0.3947], ["Ge", "4i", 0.2801, 0, 0.9433]], "relaxed_in": "r²SCAN", "starting_structure": "a calculated one from the Alexandria database"}, "ground_state": {"method": "r²SCAN", "program": "dft", "energy_above_hull_meV_per_atom": 35}, "notes_on_the_results": {"notes": ["The magnetic order is undecided, since a rougher run with opposed spins, which are slight within the atomic spheres, ended near or below parallel spins and wasn't followed up. The values are for the lowest of the other states. DFT often gives a metal weak moments that the real one lacks, so this one's may not be real.", "No state is clearly lower than this one, of those found from seven collinear starts. One rougher run, whose opposed spins are slight within the atomic spheres, ended 0.3 meV per magnetic atom above parallel spins, and isn't counted among the other states. The atoms that count as magnetic here are 2/3 of the Ba and half of the Ge."]}}